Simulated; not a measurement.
{"formula": "Tb8CrTe13Cl", "space_group": "Cmc2_1", "property": "magnetic ground state among collinear orders", "method": {"name": "r²SCAN+rVV10", "program": "our DFT code", "known_error": "On metals of V to Ni other than oxides and halides in our tests, it told rightly whether a magnet has a net moment or is an antiferromagnet in 82 of 96, made strong magnets' net moments 14% too large on average, and gave moments to 13 of 22 that have no magnetic order. Its competing phases and elements may have used any of our builds. Put on one zero, their energies agreed within 0.13 meV per atom in nine of ten, but about one magnetic run in fifty ended in another state."}, "notes": ["The moments are spins alone, and a site's is that within a sphere whose radius is about 0.4 of its atom's shortest bond.", "A label such as Te4 counts that element's sites, in the structure's order.", "The polarisation is averaged over about 0.1 eV.", "Moments that are too large can reverse the polarisation's sign, as they do in iron.", "Tb is calculated as trivalent, with its 4f electrons held in the core, so their moment and levels are left out. Its PAW file is pslibrary's, regenerated with an added f projector that was set by agreement with VASP.", "In our tests, without rVV10, r²SCAN made most magnetic metals' net moments too large, a few by over half. A weak moment can be several times too large, and even a large one may not be real."], "caution": "Some of these results are doubtful; see the notes after them.", "values": {"magnetic_order_without_4f_moments": "ferromagnetic", "kind_of_order_is_decided_in_this_method": false, "net_moment_without_4f_moments_μB_per_formula_unit": 2.99, "magnetisation_without_4f_moments_T": 0.053, "site_moments_without_4f_moments_μB": {"Cr": 3.08, "Te4": -0.08, "Te5": -0.04, "Te6": -0.07, "Te9": -0.04}, "spin_polarisation_at_fermi_level_percent_without_4f_moments": 20, "list_of_orders": [{"order": "parallel spins", "energy_meV_per_magnetic_atom": 0}, {"order": "spins opposed in none of the Cr–Cr pairs at 4.17 Å, half at 12.22 Å and none at 13.37 Å", "energy_meV_per_magnetic_atom": 0.1}, {"order": "spins opposed in none of the Cr–Cr pairs at 4.17 Å, none at 12.22 Å and all at 13.37 Å", "energy_meV_per_magnetic_atom": 0.2}, {"order": "spins opposed in none of the Cr–Cr pairs at 4.17 Å, all at 12.22 Å and none at 13.37 Å", "energy_meV_per_magnetic_atom": 0.3}, {"order": "spins opposed in all of the Cr–Cr pairs at 4.17 Å, half at 12.22 Å and half at 13.37 Å", "energy_meV_per_magnetic_atom": 30}]}, "structure": {"cell": {"a": 4.172, "b": 26.421, "c": 23.685}, "sites": [["Tb", "4a", 0, 0.0181, 0], ["Tb", "4a", 0, 0.0521, 0.3338], ["Tb", "4a", 0, 0.1073, 0.1621], ["Tb", "4a", 0, 0.1477, 0.4955], ["Tb", "4a", 0, 0.2753, 0.1827], ["Tb", "4a", 0, 0.3068, 0.5098], ["Tb", "4a", 0, 0.368, 0.3427], ["Tb", "4a", 0, 0.4407, 0.1749], ["Cr", "4a", 0, 0.2914, 0.8369], ["Te", "4a", 0, 0.0622, 0.7774], ["Te", "4a", 0, 0.1307, 0.941], ["Te", "4a", 0, 0.1435, 0.6364], ["Te", "4a", 0, 0.1731, 0.2727], ["Te", "4a", 0, 0.2024, 0.7799], ["Te", "4a", 0, 0.2435, 0.4017], ["Te", "4a", 0, 0.2747, 0.0431], ["Te", "4a", 0, 0.3043, 0.6422], ["Te", "4a", 0, 0.3776, 0.8974], ["Te", "4a", 0, 0.4142, 0.5629], ["Te", "4a", 0, 0.4343, 0.0376], ["Te", "4a", 0, 0.4497, 0.7364], ["Te", "4a", 0, 0.4814, 0.3992], ["Cl", "4a", 0, -0.0006, 0.1316]], "relaxed_in": "r²SCAN+rVV10", "starting_structure": "a measured one from the Crystallography Open Database"}, "ground_state": {"method": "r²SCAN+rVV10", "program": "our DFT code", "energy_above_hull_meV_per_atom": 0}, "notes_on_the_results": {"notes": ["By their coarse meshes of k-points, the list's energies can be several meV off.", "The magnetic order is undecided, since the lowest states are too close to rank with confidence. One of them has opposed spins and no net moment, and the values are for another.", "This is the lowest state found from seven collinear starts. The list's distances and energies, per Cr, are from rougher runs with fewer k-points, on the structure relaxed from parallel spins. The list leaves out further states, from +0.3 up.", "Its bands and formation energy have no values with spin–orbit coupling, since VASP, which has to add it for this crystal, doesn't find our DFT code's moments in r²SCAN.", "The ground state's bands, in r²SCAN+rVV10, touch or overlap only slightly, and that functional can close a real gap.", "The ground state leaves out spin–orbit coupling, which would change its few states at the Fermi level."]}}